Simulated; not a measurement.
{"formula": "Pt5InP", "space_group": "P4/mmm", "property": "dilute substitutional solute", "of": {"solute": "Si"}, "method": {"name": "r²SCAN supercell, relaxed in a fixed cell and corrected for its strain", "program": "dft", "known_error": "In pure non-magnetic metals, plain r²SCAN missed 22 measured heats of solution by 0.13 eV on average and up to 0.5, 32 changes of volume by 0.6 Å³ and up to 3.8, with transition metals' the worst, and 18 bindings with a vacancy by 0.07 eV and up to 0.2, and all three heats at saturation were 0.3 to 0.7 eV too high; no compound was checked."}, "notes": ["One atom of Si took the place of one of P or In or Pt in a supercell of 56 atoms that repeats every 10.6 Å, and the atoms were relaxed in the fixed cell. Each of four unlike sites was calculated.", "An element's sites are numbered in the order in which the structure lists them.", "The values leave out spin–orbit coupling."], "caution": "Some of these results are doubtful; see the notes after them.", "structure": {"cell": {"a": 3.963, "c": 7.025}, "sites": [["Pt", "1a", 0, 0, 0], ["Pt", "4i", 0, 0.5, 0.2977], ["In", "1c", 0.5, 0.5, 0], ["P", "1b", 0, 0, 0.5]], "relaxed_in": "r²SCAN", "starting_structure": "a calculated one from the Materials Project"}, "values": {"replaces": "P", "heat_of_solution_from_its_element_eV": -2.71, "chemical_potential_of_the_replaced_atom_for_that_heat_from_its_element_eV": -1.84, "heat_of_solution_at_saturation_eV": -0.24, "change_of_volume_Å3_per_solute_atom": 0.6}, "ground_state": {"method": "r²SCAN", "program": "dft", "energy_above_hull_meV_per_atom": 0, "magnetic_order": "none"}, "notes_on_the_results": {"notes": ["Its heat of solution on P is −2.71 eV, counted from Si (space group Fd-3m), so dissolving it gives off heat. That is for the growth of the host that favours the solute most, with a chemical potential, counted from the element at 0 K, of −1.84 eV for P, in equilibrium with elemental Pt and solid Pt₈In₂P (structure by analogy). The heat would be −1.24 eV on In, 1.14 eV on Pt2 and 1.64 eV on Pt1, in the growth that favours each. So those differences needn't be site preferences. The Si prefers the site of P to that of In by 1.75 eV where the host is grown poorest in P, the site of P to that of In by 1.19 eV where it is poorest in In, and the site of P to that of In by 1.69 eV where it is poorest in Pt. At saturation the heat on P is −0.24 eV, with chemical potentials, counted from the elements at 0 K, of −1.96 eV for Si and −1.32 eV for P, in equilibrium with solid Pt₅InSi from the Materials Project. With little or no cost even then, it may dissolve far beyond the dilute limit, or form a compound that isn't listed.", "With the Si on P, relaxing moves the nearest atoms: 8 Pt by 0.01 Å outwards. The Si stays on the site, and as nearest neighbours has 8 Pt at 2.45 Å. By the cell's stress and the host's bulk modulus, each atom of Si would swell the crystal by 0.6 Å³, or 4% of a mean atom's volume. This state has no moments, and no run started with one on the solute.", "On In the Si would change the volume by −2.4 Å³, ends 0.55 Å off the site, and has 8 Pt at 2.54 Å. On Pt2 it would change the volume by +2.8 Å³, and has 7 Pt at 2.54 to 2.62 Å, 2 P at 2.80 Å and 2 In at 2.99 Å. On Pt1 it would change the volume by +1.1 Å³, and has 8 Pt at 2.79 Å and 4 In at 2.89 Å.", "No site between the atoms was calculated. Each cell was relaxed again after the Si had been pushed 0.3 Å off its place, so that no symmetry could hold it. That lowered the cell's energy by 0.16 eV for the lone Si on In, and the results above are for that form. A lower form may still have been missed. Zero-point motion and the entropy of vibrations are left out."]}, "run_times": {"this_property": ["Choice of a supercell: 2 s on 16 vCPUs (AMD EPYC).", "r²SCAN single point, 3 runs (7 atoms, 1,536 k-points): 19 to 25 s each on 4 vCPUs (AMD EPYC), summing to 63 s.", "r²SCAN single point, 12 runs (56 atoms): from 22 s (16 k-points, spin-polarised) to 6.0 min (192 k-points) on 16 vCPUs (AMD EPYC), summing to 21 min.", "r²SCAN relaxation in a fixed cell, 14 runs (56 atoms, 16 k-points): from 15 s (4 steps) to 65 s (5 steps) on 16 vCPUs (AMD EPYC), summing to 9.0 min.", "Together these used 8.2 vCPU-hours.", "Its runs, timed or not, include those on the perfect crystal, but not any shared ones behind its elements' energies and its competing phases."]}}